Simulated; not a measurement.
{"material": "amorphous Sc₀.₈Ti₀.₂O₁.₆ on monolayer MoTe₂", "family": "amorphous insulators on monolayer channels", "design": {"channel": "MoTe2", "host": "Sc", "guest": "Ti", "share": 0.2, "nitrogen": 0}, "what": "one cell of amorphous Sc₀.₈Ti₀.₂O₁.₆", "formula": "Sc32Ti8O64", "method": "Quenched from the melt with the learned potential PET-MAD, which also gave the vibrations, and relaxed with its cell in r²SCAN (our DFT code). The gap with vibrations is from one snapshot, so its difference from the gap at rest is noisy. A gap is at Γ. It passes over one filled level for every 20 anions, and up to as many empty ones that are spread over fewer than ten atoms. The optical permittivity is from r²SCAN in VASP.", "check_against_measurements": {"summary": "This method failed its check, against 20 barriers for holes by photoemission on MoS₂ and WS₂ of one or more layers. A change of insulator was 1.31 eV off (root mean square), where 0.5 was allowed and predicting no change gives 1.28. The values were 1.0 eV off, and the worst, one each of TiO₂ and ZnO, 2.5 eV. Three changes of channel on silica were 0.95 eV off, against 0.57. Six conduction edges by internal photoemission were from 0.4 eV too low to 1.4 eV too high. These figures are from before hydrogen was tethered to the anions in the melt. The channel's gap, which the barrier for electrons subtracts, is unchecked, as are the density, the permittivity and the bonds.", "properties": {}}, "caveats": ["By our own rule, a cell is partly crystallised if its cations' strongest Bragg peak is over half a perfect crystal's. Glassy ones have 0.15 to 0.4 of it, and some lie between.", "The hybrid's gaps of these glasses can miss those of real films by about 2 eV either way. Silica's is 9.9 eV against a measured 8.9 (Afanas'ev and Stesmans, 2000)."], "quench_ps": 14.7, "partly_crystallised": false, "density_g_cm3": 3.629, "optical_permittivity_zz": 4.372, "gap_ev": {"r2scan": 3.924, "hse06": 5.2, "dielectric_dependent_pbe0": 5.759, "dielectric_dependent_pbe0_with_vibrations": 5.336}, "cations": {"Sc": {"anions_around": 6.031, "median_bond_angstrom": 2.117}, "Ti": {"anions_around": 5.375, "median_bond_angstrom": 1.898}}, "largest_force_left_ev_angstrom": 0.043, "structure_from_learned_potential": {"lattice_angstrom": [[10.974, 0.0, 0.0], [0.0, 10.974, 0.0], [0.0, 0.0, 10.974]], "sites_fractional": [["Sc", 0.9757, 0.5117, 0.2212], ["O", 0.3755, 0.2061, 0.6782], ["O", 0.8521, 0.1101, 0.5139], ["Sc", 0.0307, 0.1482, 0.984], ["Ti", 0.1159, 0.2324, 0.2397], ["O", 0.7633, 0.725, 0.9461], ["O", 0.5491, 0.1647, 0.8603], ["Ti", 0.2846, 0.8958, 0.5732], ["O", 0.6739, 0.9762, 0.3787], ["O", 0.0958, 0.606, 0.0947], ["O", 0.3146, 0.6142, 0.4756], ["Ti", 0.8167, 0.2307, 0.1862], ["O", 0.7486, 0.3253, 0.4717], ["O", 0.2695, 0.7414, 0.9612], ["Sc", 0.9668, 0.6637, 0.9614], ["Sc", 0.4043, 0.2594, 0.2798], ["Ti", 0.2258, 0.6187, 0.6154], ["O", 0.5027, 0.3182, 0.1352], ["Sc", 0.4463, 0.3968, 0.5176], ["Sc", 0.2704, 0.146, 0.8225], ["O", 0.3452, 0.6357, 0.2069], ["Sc", 0.4669, 0.4942, 0.1394], ["Sc", 0.7227, 0.4949, 0.3837], ["O", 0.2634, 0.3622, 0.5076], ["O", 0.1691, 0.9011, 0.4562], ["O", 0.444, 0.8036, 0.5966], ["O", 0.5995, 0.582, 0.253], ["Sc", 0.2232, 0.4768, 0.3598], ["O", 0.9836, 0.7635, 0.8064], ["O", 0.4146, 0.4468, 0.3307], ["O", 0.558, 0.5525, 0.5064], ["O", 0.7554, 0.278, 0.0338], ["Sc", 0.7203, 0.6497, 0.129], ["Sc", 0.8784, 0.3937, 0.9506], ["O", 0.0624, 0.3723, 0.3442], ["Ti", 0.6629, 0.6155, 0.8591], ["O", 0.7949, 0.9739, 0.8385], ["O", 0.2432, 0.1592, 0.3386], ["Sc", 0.2581, 0.1754, 0.5275], ["Sc", 0.0843, 0.418, 0.7299], ["O", 0.8892, 0.0645, 0.0727], ["Sc", 0.9553, 0.6397, 0.4762], ["Sc", 0.3061, 0.9739, 0.2961], ["Sc", 0.0221, 0.9455, 0.1715], ["Ti", 0.5483, 0.1972, 0.697], ["O", 0.9565, 0.824, 0.0565], ["Sc", 0.4635, 0.6629, 0.3565], ["O", 0.5681, 0.3591, 0.6563], ["O", 0.8374, 0.6361, 0.3085], ["Sc", 0.9955, 0.9802, 0.4875], ["Sc", 0.9155, 0.1504, 0.688], ["Sc", 0.7376, 0.1416, 0.9005], ["Sc", 0.5959, 0.9797, 0.2118], ["O", 0.6882, 0.1625, 0.254], ["O", 0.2427, 0.3503, 0.1965], ["O", 0.5888, 0.0689, 0.5926], ["O", 0.6341, 0.7624, 0.4685], ["O", 0.8916, 0.8076, 0.5266], ["O", 0.0093, 0.4969, 0.868], ["O", 0.0808, 0.602, 0.3443], ["O", 0.7509, 0.4799, 0.8258], ["O", 0.6376, 0.0292, 0.0392], ["O", 0.8619, 0.5428, 0.0669], ["O", 0.37, 0.0121, 0.4773], ["O", 0.4973, 0.2418, 0.4351], ["O", 0.9134, 0.2199, 0.8653], ["O", 0.3437, 0.4846, 0.9955], ["Sc", 0.2192, 0.3571, 0.0087], ["O", 0.0768, 0.157, 0.5368], ["O", 0.0761, 0.56, 0.5961], ["Ti", 0.5728, 0.687, 0.6105], ["Ti", 0.224, 0.7111, 0.1184], ["O", 0.4353, 0.0784, 0.1984], ["O", 0.1556, 0.2842, 0.8389], ["O", 0.8272, 0.3866, 0.2584], ["O", 0.0309, 0.3172, 0.08], ["O", 0.2635, 0.521, 0.7424], ["O", 0.2161, 0.7701, 0.681], ["O", 0.9867, 0.9718, 0.6795], ["O", 0.5789, 0.5878, 0.0074], ["O", 0.9547, 0.1772, 0.2875], ["O", 0.3253, 0.206, 0.9835], ["Sc", 0.7573, 0.3922, 0.6494], ["Sc", 0.1142, 0.8924, 0.7891], ["O", 0.9426, 0.3329, 0.6396], ["O", 0.7358, 0.2122, 0.7212], ["O", 0.1947, 0.8588, 0.1931], ["O", 0.7112, 0.8291, 0.1783], ["Sc", 0.6789, 0.1564, 0.4476], ["O", 0.8187, 0.5366, 0.5338], ["Sc", 0.9413, 0.2751, 0.4516], ["Sc", 0.8505, 0.8419, 0.7167], ["Sc", 0.3607, 0.6095, 0.8736], ["Sc", 0.7843, 0.824, 0.361], ["O", 0.1376, 0.0312, 0.8972], ["O", 0.5114, 0.6203, 0.7684], ["O", 0.7048, 0.7189, 0.709], ["O", 0.936, 0.9185, 0.3228], ["Sc", 0.7912, 0.9057, 0.0129], ["O", 0.4552, 0.8551, 0.3152], ["O", 0.2426, 0.0058, 0.6852], ["Sc", 0.5353, 0.9257, 0.4857], ["Sc", 0.4946, 0.169, 0.0378], ["O", 0.1285, 0.0972, 0.1412]]}, "structure_after_r2scan": {"lattice_angstrom": [[10.823, 0.376, -0.043], [0.376, 10.773, -0.118], [-0.043, -0.118, 11.184]], "sites_fractional": [["Sc", 0.9647, 0.5105, 0.2277], ["O", 0.373, 0.2064, 0.6717], ["O", 0.8581, 0.1013, 0.5193], ["Sc", 0.0416, 0.1414, 0.9856], ["Ti", 0.1191, 0.2394, 0.2296], ["O", 0.7713, 0.7284, 0.9509], ["O", 0.5433, 0.1675, 0.854], ["Ti", 0.3001, 0.8789, 0.5933], ["O", 0.6721, 0.9812, 0.3755], ["O", 0.0993, 0.5929, 0.1076], ["O", 0.3009, 0.6055, 0.4805], ["Ti", 0.8133, 0.2291, 0.181], ["O", 0.7582, 0.3255, 0.4679], ["O", 0.237, 0.7499, 0.9567], ["Sc", 0.9735, 0.6618, 0.9698], ["Sc", 0.4055, 0.2747, 0.2717], ["Ti", 0.2043, 0.6399, 0.6091], ["O", 0.5007, 0.3302, 0.1292], ["Sc", 0.4307, 0.41, 0.5188], ["Sc", 0.2814, 0.1467, 0.823], ["O", 0.3449, 0.6483, 0.1902], ["Sc", 0.4634, 0.5093, 0.1099], ["Sc", 0.708, 0.4922, 0.3771], ["O", 0.2502, 0.3619, 0.5057], ["O", 0.1562, 0.8169, 0.5378], ["O", 0.4599, 0.7961, 0.5816], ["O", 0.5898, 0.5815, 0.2438], ["Sc", 0.2065, 0.4737, 0.3643], ["O", 0.0, 0.7572, 0.8181], ["O", 0.3993, 0.4578, 0.3298], ["O", 0.547, 0.5534, 0.4862], ["O", 0.7525, 0.2847, 0.0306], ["Sc", 0.7122, 0.6528, 0.1261], ["Sc", 0.8798, 0.392, 0.953], ["O", 0.0518, 0.3652, 0.3443], ["Ti", 0.6669, 0.6248, 0.8531], ["O", 0.7987, 0.9722, 0.8476], ["O", 0.2519, 0.1711, 0.3315], ["Sc", 0.2655, 0.1729, 0.5186], ["Sc", 0.0896, 0.423, 0.7259], ["O", 0.8936, 0.0695, 0.0727], ["Sc", 0.9311, 0.6309, 0.4895], ["Sc", 0.311, 0.9887, 0.2696], ["Sc", 0.0173, 0.9611, 0.1885], ["Ti", 0.5457, 0.1978, 0.6923], ["O", 0.9745, 0.8261, 0.0682], ["Sc", 0.4454, 0.6518, 0.3491], ["O", 0.5637, 0.3597, 0.6452], ["O", 0.8245, 0.6286, 0.3173], ["Sc", 0.004, 0.9538, 0.5089], ["Sc", 0.9247, 0.1497, 0.6936], ["Sc", 0.7375, 0.1454, 0.8982], ["Sc", 0.6002, 0.989, 0.2074], ["O", 0.6887, 0.167, 0.2555], ["O", 0.2322, 0.3617, 0.1907], ["O", 0.5832, 0.0682, 0.5835], ["O", 0.6503, 0.766, 0.4652], ["O", 0.8864, 0.8074, 0.5373], ["O", 0.0314, 0.4869, 0.8876], ["O", 0.0611, 0.5997, 0.3599], ["O", 0.761, 0.481, 0.8224], ["O", 0.6429, 0.0376, 0.038], ["O", 0.863, 0.5446, 0.0713], ["O", 0.3374, 0.9884, 0.4677], ["O", 0.4915, 0.2464, 0.4302], ["O", 0.9158, 0.2151, 0.8679], ["O", 0.3348, 0.499, 0.9745], ["Sc", 0.198, 0.3855, 0.998], ["O", 0.0889, 0.1319, 0.5288], ["O", 0.0527, 0.575, 0.6133], ["Ti", 0.6084, 0.6782, 0.594], ["Ti", 0.2085, 0.7183, 0.1141], ["O", 0.4363, 0.0912, 0.1839], ["O", 0.1519, 0.2802, 0.8262], ["O", 0.8184, 0.3874, 0.2505], ["O", 0.0275, 0.3138, 0.0788], ["O", 0.2598, 0.5172, 0.72], ["O", 0.2711, 0.751, 0.7231], ["O", 0.9963, 0.9682, 0.6964], ["O", 0.5801, 0.6014, 0.9998], ["O", 0.9592, 0.1667, 0.2786], ["O", 0.316, 0.2232, 0.983], ["Sc", 0.7531, 0.389, 0.6475], ["Sc", 0.1404, 0.8747, 0.8135], ["O", 0.9466, 0.3311, 0.6358], ["O", 0.737, 0.2089, 0.7195], ["O", 0.1913, 0.8606, 0.2112], ["O", 0.7239, 0.8345, 0.1784], ["Sc", 0.6792, 0.1578, 0.4488], ["O", 0.7719, 0.5536, 0.5495], ["Sc", 0.949, 0.2509, 0.4514], ["Sc", 0.863, 0.8419, 0.7283], ["Sc", 0.3519, 0.6189, 0.8419], ["Sc", 0.7914, 0.8288, 0.3583], ["O", 0.1599, 0.0281, 0.9039], ["O", 0.523, 0.6191, 0.7579], ["O", 0.7126, 0.7287, 0.7185], ["O", 0.9489, 0.9102, 0.3393], ["Sc", 0.7996, 0.9071, 0.0162], ["O", 0.4652, 0.8678, 0.2989], ["O", 0.2652, 0.9919, 0.7049], ["Sc", 0.5293, 0.9244, 0.4707], ["Sc", 0.4901, 0.1801, 0.03], ["O", 0.1437, 0.0896, 0.144]]}, "run_times": ["r²SCAN and HSE06 on the channel in our DFT code, 2 runs (3 to 12 atoms): 17 to 235 s each on 16 vCPUs (AMD EPYC, Intel Xeon).", "melt, quench and vibrations of the glass with PET-MAD, 6 runs (104 atoms): 1,713 to 5,032 s each on 4 vCPUs (AMD EPYC).", "r²SCAN relaxation of the glass in our DFT code, 6 runs (104 atoms): 136 to 363 s each on 16 vCPUs (AMD EPYC).", "levels of the glass in our DFT code, once with HSE06 and twice with dielectric-dependent PBE0, 6 runs (104 atoms): 237 to 515 s each on 16 vCPUs (AMD EPYC, Intel Xeon).", "melt and quench of the film with PET-MAD, 16 runs (155 atoms): 1,728 to 3,609 s each on 4 vCPUs (AMD EPYC).", "relaxation of the sheet on the film with PET-MAD and D3, 16 runs (191 atoms): 370 to 751 s each on 4 vCPUs (AMD EPYC, Intel Xeon).", "r²SCAN+rVV10 relaxation of the stack in our DFT code, 16 runs (191 atoms): 115 to 387 s each on 16 vCPUs (AMD EPYC, Intel Xeon)."]}